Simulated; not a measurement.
{"formula": "PbMoF5", "space_group": "C2/c", "property": "band gap", "method": {"name": "HSE06, without phonons or spin–orbit coupling", "program": "dft", "known_error": "In our one test on a magnet of a 4d or 5d metal HSE06's gap was about 2 eV wider than the measured one, and in 44 magnetic insulators of 3d metals it missed by 0.7 eV on average."}, "notes": ["Spin–orbit coupling, which is left out, may narrow this gap.", "In our tests on 186 insulators with lead, it took 0.3 eV off the gap in the median, and up to 1.4.", "Excitations within a partly filled d shell can absorb light far below this gap.", "An atomic sphere holds only a third to three quarters of a 4d or 5d ion's spin.", "Coordinates of k are in the reciprocal axes of the conventional cell.", "The remaining notes are on the crystal's structure and ground state.", "The gap in r²SCAN+U may be too narrow, but a U on Mo or W can also open a gap in a crystal that is really a metal.", "r²SCAN+U can choose the wrong magnetic order, or give one to a crystal that really has none."], "values": {"band_gap_eV": 3.77, "gap_type": "indirect, but nearly direct", "valence_top_at": "zone-boundary point k = (1, 0, −0.5)", "conduction_bottom_at": "zone-boundary point k = (0.5, 0.5, 0)", "least_direct_gap_eV": 3.79, "least_direct_gap_at": "zone-boundary point k = (1, 0, 0)", "band_gap_with_spin_orbit_eV": null, "sizes_of_the_largest_moments_within_atomic_spheres_μB": {"Mo": 1.71}}, "structure": {"cell": {"a": 9.359, "b": 7.037, "c": 8.117, "beta": 112.21}, "sites": [["Pb", "4e", 0, 0.4696, 0.25], ["Mo", "4a", 0, 0, 0], ["F", "4e", 0, 0.0736, 0.25], ["F", "8f", 0.0238, 0.2902, 0.5498], ["F", "8f", 0.2331, 0.0354, 0.0989]], "relaxed_in": "r²SCAN+U (U = 2.7 eV on Mo)", "starting_structure": "a calculated one from the Alexandria database"}, "ground_state": {"method": "r²SCAN+U", "program": "dft", "energy_above_hull_meV_per_atom": 26, "band_gap_eV": 3.8, "band_gap_with_spin_orbit_eV": 3.36, "magnetic_order": "antiferromagnetic"}, "notes_on_the_results": {"notes": ["HSE06 with spin–orbit coupling isn't set up here for magnets. The change that the coupling makes in r²SCAN+U would leave a gap of 3.33 eV, but what it does to this partly filled shell there needn't hold in HSE06."]}, "run_times": {"this_property": ["HSE06 single point with band energies (14 atoms, 30 k-points, bands at 4 k-points, spin-polarised): 15 s on 16 vCPUs (AMD EPYC).", "PBEsol+U single point (14 atoms, 12 k-points, spin-polarised): 10 s on 4 vCPUs (Intel Xeon 6975P-C).", "HSE06 single point (14 atoms, 30 k-points, spin-polarised): 13 s on 16 vCPUs (AMD EPYC).", "Together these used 8.1 vCPU-minutes."]}}